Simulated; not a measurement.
{"formula": "LaVS3", "space_group": "Pnma", "property": "Bader charges", "method": {"name": "r²SCAN, with Bader's analysis of the density", "program": "our DFT code", "known_error": "In our tests on over 100 crystals, our DFT code's and VASP's mean charges of an element differed by 0.01 e in the median, and by about 0.3 e at most, in perchlorates, where our DFT code's match a calculation with all the electrons."}, "notes": ["Sites are numbered by element in the order of the structure's list, and are given only where an element's atoms differ by 0.05 e or more.", "A Bader charge is not an oxidation state: in a salt it's usually smaller, and in an alloy it also counts how the atoms share the space.", "Our own script averages the atoms' charges, and gives any maximum of the density on a bond between two like atoms of a non-metal or metalloid to those atoms.", "The remaining notes are on the crystal's structure and ground state.", "r²SCAN can choose the wrong magnetic order, or give one to a crystal that really has none."], "caution": "The crystal's structure or ground state is in some doubt; see the notes after the results.", "structure": {"cell": {"a": 7.829, "b": 3.833, "c": 13.278}, "sites": [["La", "4c", 0.0811, 0.25, 0.168], ["V", "4c", 0.361, 0.25, 0.9527], ["S", "4c", 0.2049, 0.25, 0.7912], ["S", "4c", 0.3298, 0.25, 0.5048], ["S", "4c", 0.4755, 0.25, 0.1126]], "relaxed_in": "r²SCAN", "starting_structure": "a calculated one from the Materials Project"}, "values": {"mean_charges_e": {"La": 1.91, "V": 1.51, "S": -1.14}, "charges_of_unlike_sites_e": {"S1": -1.19, "S2": -1.15, "S3": -1.09}, "mean_basin_volumes_Å3": {"La": 19.7, "V": 9.9, "S": 23.3}}, "ground_state": {"method": "r²SCAN", "program": "our DFT code", "energy_above_hull_meV_per_atom": 0, "magnetic_order": "ferromagnetic", "kind_of_order_is_decided_in_this_method": false}, "notes_on_the_results": {"notes": ["The remaining notes are on the crystal's structure and ground state.", "The magnetic order is undecided, since the lowest states are too close to rank with confidence.", "The gap depends on the order: in r²SCAN and on the same k-points, another state, with opposed spins and no net moment, has a gap that is 0.15 eV wider.", "Without a U, the gap in r²SCAN of a compound with moments on an open d shell can be several times too narrow."]}, "run_times": {"this_property": ["Our DFT code, r²SCAN single point with Bader charges (20 atoms, 120 k-points, spin-polarised): 44 s on 16 vCPUs (AMD EPYC)."]}}